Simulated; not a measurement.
{"material": "amorphous SiO₂/largely crystalline HfO₂ with an oxide layer of 50% Be and 50% Ti", "family": "dipole layers between amorphous silica and largely crystalline hafnia", "design": {"dopant": "Ti", "codopant": "Be", "share": 50}, "added_cations_1e14_per_cm2": {"Be": 3.63, "Ti": 3.63}, "method": "Learned potentials made this structure. NEP89 quenched the two films, and PET-MAD relaxed them, and then, with every mass set to 25 u, melted the middle of the stack at 5000 K, held it at 3200 K for 4.5 ps, cooled it to 1400 K in 9 ps and then to 100 K, and relaxed it. r²SCAN at 500 eV (PAW, Γ point, dipole correction) then relaxed it for up to 12 steps, towards 0.12 eV/Å. Atoms tagged 0 stayed where the potentials put them, and those tagged 2 moved as one body. The undoped stacks' and crystalline oxides' values were calculated beforehand in the DFT code, with the same PAW files. A threshold shift is the vacuum step of a blank, which is the same stack with a layer of HfO₂, less this stack's.", "check_against_measurements": "This method missed its check: for six elements, differences between mean shifts were 0.32 V off, where 0.25 was allowed and predicting no change gives 0.44. That supports a large change's direction, and not its size. The other quantities are unchecked. No measured shift was compared for Be. Measured with Ti alone, in other stacks: about +0.25 V for 1 nm of its oxide (Maeng et al., Applied Physics Letters 96, 082905, 2010).", "limits": "There is no silicon channel, gate metal or fixed charge, and the layer was put at the interface by hand. The potentials have no explicit long-range electrostatics. PET-MAD's energies favour large dipoles more than r²SCAN's do, so it probably exaggerates differences between layers. The slab's free faces can set its gap. The melt's height is fixed by an assumed volume for each oxide, which the added thickness mostly repeats.", "note": "This is one small glass. Its step scatters from glass to glass by 0.6 to 1.2 V, depending on the layer, so only the mean of many is a prediction. A state's shares are as the DFT code divides it among the atoms, and another division would give other shares.", "zero_of_the_shifts": "The blank only adds HfO₂ to HfO₂, which should shift nothing, yet its vacuum step lies 0.26 ± 0.05 V from that of the stack with no layer, for an unknown cause. So the zero of these shifts is unsure by about that much, and those from the blank were mostly more negative than the measured ones.", "threshold_shift_of_all_cells_V": {"mean": 0.081, "standard_error": 0.068, "cells": 128, "mean_from_the_stack_with_no_layer": 0.345}, "r2SCAN": {"vacuum_step_hafnia_less_silica_eV": -1.526, "slab_gap_eV": 3.062, "highest_filled_state_shares": {"O": 0.94, "Si": 0.0, "Hf": 0.04, "Ti": 0.01, "Be": 0.0}, "lowest_empty_state_shares": {"O": 0.2, "Si": 0.0, "Hf": 0.03, "Ti": 0.77, "Be": 0.0}, "threshold_shift_V": 0.528, "largest_force_left_eV_per_angstrom": 0.09, "dopants": {"Be": {"effective_coordination_number": 2.69, "oxygen_bond_angstrom": 1.534, "share_of_its_oxygens_on_Si": 0.5, "share_of_its_oxygens_on_Hf": 0.6}, "Ti": {"effective_coordination_number": 4.15, "oxygen_bond_angstrom": 1.849, "share_of_its_oxygens_on_Si": 0.22, "share_of_its_oxygens_on_Hf": 0.78}}, "Si_O_Si_bridges": 41, "oxygens_on_one_Si": 14, "O_O_bonds": 0}, "structure_from_the_learned_potentials": {"cell_angstrom": [10.5, 10.5, 29.0], "elements": "O O Si Si Si Si O Si O O O Si O O O O O O O O Si Si Si Si O O O O O O O Si O O O O O O Si O Si O O O Si Si Si Si O O Si Si Si O O O Si O O O O O O Si Si Si O O O O O O Hf O O O Hf O Hf O O Hf Hf O Hf O O O O Hf O Hf Hf O O O O O O O O O O O O O O O O Hf O O Hf Hf O Hf O O O O Hf Hf Hf O Hf Hf Hf Hf O O O O O O Hf O O O O Hf Hf O O Hf Ti O Ti Ti O Be O O O Be O Ti O O O O Be Be O O", "tags": "01000011111001110101001001000010001001101101101111101111101100010011000011211122222122212221112211222121211111121222211212121221121122211211212111111111111111111111", "positions_angstrom": [[1.488, 1.186, 7.285], [1.716, 1.744, 11.916], [5.208, 3.607, 6.629], [2.001, 6.512, 8.85], [0.108, 1.765, 7.98], [2.524, 10.424, 7.059], [9.887, 8.784, 10.824], [7.156, 3.31, 16.06], [3.46, 5.753, 12.789], [3.716, 1.522, 10.201], [6.925, 2.367, 12.517], [10.142, 4.735, 8.28], [2.964, 9.984, 8.578], [7.794, 7.663, 10.743], [3.848, 3.226, 12.204], [0.418, 0.676, 18.366], [0.076, 7.246, 5.486], [9.18, 2.784, 19.684], [6.92, 10.474, 6.498], [2.593, 8.529, 16.438], [5.449, 0.636, 6.832], [6.545, 5.991, 6.771], [3.29, 6.995, 13.799], [3.738, 6.014, 6.494], [5.057, 3.62, 8.246], [6.654, 3.845, 10.287], [7.717, 6.801, 6.015], [5.443, 2.107, 6.152], [2.614, 6.814, 5.662], [1.752, 9.341, 6.127], [1.998, 7.268, 10.241], [5.653, 4.68, 9.309], [9.348, 0.839, 7.47], [1.266, 7.563, 7.854], [4.466, 9.564, 10.652], [9.539, 5.99, 7.459], [3.376, 6.123, 8.079], [1.967, 9.452, 11.636], [9.679, 4.775, 11.098], [9.103, 8.836, 6.6], [3.313, 1.774, 11.753], [0.386, 1.758, 9.563], [10.342, 3.314, 7.499], [5.793, 4.263, 15.935], [6.989, 3.845, 11.878], [9.23, 7.217, 6.415], [4.373, 4.749, 11.955], [7.406, 0.439, 16.131], [4.496, 5.16, 10.379], [9.183, 4.533, 9.571], [0.448, 2.253, 11.104], [4.172, 0.146, 9.457], [3.514, 9.522, 12.02], [8.455, 4.472, 12.103], [10.098, 6.29, 11.436], [8.747, 7.75, 13.226], [9.121, 7.521, 11.712], [7.96, 9.428, 8.695], [3.838, 0.529, 12.677], [6.798, 1.818, 15.468], [6.523, 4.466, 6.203], [3.907, 4.44, 6.066], [3.986, 0.092, 6.312], [8.264, 9.15, 10.232], [1.427, 7.761, 6.237], [8.323, 10.082, 7.268], [5.87, 4.779, 12.61], [3.883, 8.349, 13.096], [5.176, 6.732, 6.304], [1.083, 5.178, 8.89], [6.45, 5.825, 8.422], [5.37, 0.556, 8.451], [7.419, 1.808, 19.424], [10.116, 8.972, 15.24], [7.511, 4.26, 21.692], [7.575, 8.518, 17.918], [2.167, 9.961, 17.991], [9.028, 0.433, 16.426], [7.512, 8.041, 23.071], [0.516, 6.794, 21.49], [4.012, 4.266, 21.702], [5.762, 5.377, 21.975], [4.01, 8.044, 23.077], [9.421, 5.736, 19.484], [5.762, 0.133, 21.984], [0.512, 4.265, 21.701], [9.261, 1.495, 23.464], [0.916, 6.052, 17.549], [2.261, 1.5, 23.471], [4.011, 2.796, 23.095], [5.762, 1.497, 23.461], [0.619, 7.142, 19.379], [7.626, 7.05, 19.385], [9.414, 6.648, 16.164], [2.262, 9.192, 23.508], [2.262, 3.945, 23.514], [3.988, 5.486, 17.966], [9.58, 1.734, 11.733], [9.258, 3.94, 23.513], [0.514, 9.519, 21.691], [4.004, 1.547, 21.508], [5.786, 0.387, 19.889], [2.26, 6.75, 23.455], [4.187, 6.687, 15.186], [7.51, 1.542, 21.506], [7.234, 3.058, 17.7], [0.282, 3.583, 17.943], [5.775, 5.706, 19.857], [5.704, 2.973, 19.73], [5.711, 4.404, 18.282], [4.824, 7.963, 17.591], [4.0, 6.795, 21.491], [9.256, 9.746, 18.28], [0.514, 8.042, 23.076], [5.764, 9.188, 23.503], [2.262, 0.138, 21.989], [7.512, 9.515, 21.685], [9.36, 8.203, 19.692], [2.433, 3.761, 16.085], [4.01, 9.519, 21.691], [0.818, 7.586, 15.933], [0.511, 2.795, 23.096], [4.046, 1.573, 19.426], [9.263, 6.745, 23.443], [9.344, 5.002, 17.397], [9.262, 5.376, 21.975], [2.261, 5.382, 21.98], [4.067, 7.013, 19.367], [2.439, 1.033, 16.486], [5.765, 3.942, 23.514], [2.442, 8.221, 19.268], [2.478, 0.322, 19.855], [5.76, 6.748, 23.442], [0.513, 1.547, 21.509], [7.512, 2.793, 23.092], [5.804, 8.25, 19.799], [8.806, 0.273, 19.852], [9.26, 9.186, 23.501], [0.44, 8.662, 17.809], [8.09, 7.855, 15.077], [9.263, 0.132, 21.984], [6.947, 9.554, 15.471], [7.51, 6.789, 21.487], [2.193, 4.392, 18.078], [3.457, 2.366, 16.075], [6.988, 0.454, 17.749], [8.142, 1.004, 12.429], [5.793, 9.424, 18.389], [7.646, 10.3, 11.145], [1.253, 8.462, 10.79], [2.222, 2.892, 19.444], [1.754, 7.059, 14.273], [2.205, 5.686, 19.821], [9.623, 10.386, 15.078], [8.572, 3.981, 15.785], [0.362, 2.216, 19.374], [4.218, 10.475, 18.026], [8.787, 0.36, 13.924], [0.473, 3.855, 11.325], [7.403, 5.631, 17.914], [3.928, 7.762, 16.354], [5.556, 5.76, 15.292], [6.751, 6.562, 14.999], [4.198, 2.817, 17.706]]}, "structure_after_r2SCAN": {"cell_angstrom": [10.5, 10.5, 29.0], "elements": "O O Si Si Si Si O Si O O O Si O O O O O O O O Si Si Si Si O O O O O O O Si O O O O O O Si O Si O O O Si Si Si Si O O Si Si Si O O O Si O O O O O O Si Si Si O O O O O O Hf O O O Hf O Hf O O Hf Hf O Hf O O O O Hf O Hf Hf O O O O O O O O O O O O O O O O Hf O O Hf Hf O Hf O O O O Hf Hf Hf O Hf Hf Hf Hf O O O O O O Hf O O O O Hf Hf O O Hf Ti O Ti Ti O Be O O O Be O Ti O O O O Be Be O O", "tags": "01000011111001110101001001000010001001101101101111101111101100010011000011211122222122212221112211222121211111121222211212121221121122211211212111111111111111111111", "positions_angstrom": [[1.488, 1.186, 7.285], [1.698, 1.708, 11.907], [5.208, 3.607, 6.629], [2.001, 6.512, 8.85], [0.108, 1.765, 7.98], [2.524, 10.424, 7.059], [9.918, 8.77, 10.772], [7.374, 3.565, 16.041], [3.55, 5.781, 12.844], [3.711, 1.522, 10.203], [6.902, 2.318, 12.454], [10.142, 4.735, 8.28], [2.964, 9.984, 8.578], [7.84, 7.616, 10.748], [3.801, 3.247, 12.21], [0.577, 0.922, 18.366], [0.076, 7.246, 5.486], [9.343, 3.05, 19.679], [6.92, 10.474, 6.498], [2.758, 8.734, 16.414], [5.449, 0.636, 6.832], [6.545, 5.991, 6.771], [3.41, 7.055, 13.819], [3.738, 6.014, 6.494], [5.057, 3.62, 8.246], [6.672, 3.843, 10.266], [7.717, 6.801, 6.015], [5.443, 2.107, 6.152], [2.614, 6.814, 5.662], [1.752, 9.341, 6.127], [2.016, 7.257, 10.244], [5.653, 4.68, 9.309], [9.348, 0.839, 7.47], [1.266, 7.563, 7.854], [4.488, 9.574, 10.647], [9.539, 5.99, 7.459], [3.376, 6.123, 8.079], [2.002, 9.431, 11.666], [9.695, 4.76, 11.109], [9.103, 8.836, 6.6], [3.301, 1.782, 11.75], [0.446, 1.757, 9.542], [10.342, 3.314, 7.499], [6.008, 4.512, 15.93], [7.003, 3.807, 11.853], [9.23, 7.217, 6.415], [4.394, 4.749, 11.971], [7.593, 0.684, 16.096], [4.51, 5.154, 10.395], [9.194, 4.542, 9.581], [0.454, 2.246, 11.077], [4.172, 0.146, 9.457], [3.554, 9.542, 12.021], [8.468, 4.426, 12.103], [10.126, 6.265, 11.476], [8.881, 7.867, 13.214], [9.181, 7.526, 11.706], [7.96, 9.428, 8.695], [3.848, 0.552, 12.672], [7.049, 2.081, 15.436], [6.523, 4.466, 6.203], [3.907, 4.44, 6.066], [3.986, 0.092, 6.312], [8.28, 9.107, 10.222], [1.427, 7.761, 6.237], [8.323, 10.082, 7.268], [5.897, 4.733, 12.613], [3.99, 8.39, 13.082], [5.176, 6.732, 6.304], [1.083, 5.178, 8.89], [6.45, 5.825, 8.422], [5.37, 0.556, 8.451], [7.593, 2.066, 19.395], [10.314, 9.181, 15.167], [7.678, 4.535, 21.661], [7.735, 8.775, 17.903], [2.33, 10.195, 17.962], [9.216, 0.627, 16.378], [7.678, 8.316, 23.04], [0.683, 7.069, 21.459], [4.178, 4.54, 21.671], [5.929, 5.651, 21.944], [4.176, 8.318, 23.046], [9.586, 5.994, 19.484], [5.928, 0.407, 21.953], [0.678, 4.539, 21.67], [9.428, 1.77, 23.433], [1.062, 6.292, 17.54], [2.427, 1.774, 23.44], [4.178, 3.07, 23.064], [5.928, 1.772, 23.431], [0.783, 7.398, 19.357], [7.782, 7.316, 19.364], [9.543, 6.925, 16.196], [2.428, 9.467, 23.477], [2.428, 4.219, 23.484], [4.152, 5.713, 17.945], [9.526, 1.753, 11.587], [9.424, 4.215, 23.482], [0.681, 9.793, 21.661], [4.17, 1.821, 21.477], [5.954, 0.641, 19.851], [2.427, 7.024, 23.424], [4.339, 6.832, 15.194], [7.677, 1.817, 21.475], [7.442, 3.323, 17.68], [0.448, 3.83, 17.949], [5.937, 5.968, 19.824], [5.866, 3.225, 19.686], [5.884, 4.655, 18.252], [4.993, 8.192, 17.554], [4.166, 7.069, 21.46], [9.426, 9.995, 18.262], [0.68, 8.317, 23.045], [5.93, 9.463, 23.472], [2.428, 0.413, 21.958], [7.678, 9.79, 21.654], [9.526, 8.461, 19.666], [2.561, 4.012, 16.071], [4.176, 9.794, 21.661], [0.97, 7.805, 15.923], [0.678, 3.07, 23.065], [4.215, 1.818, 19.387], [9.429, 7.02, 23.412], [9.509, 5.256, 17.403], [9.428, 5.65, 21.944], [2.428, 5.657, 21.949], [4.236, 7.263, 19.334], [2.544, 1.249, 16.46], [5.931, 4.216, 23.483], [2.609, 8.463, 19.24], [2.65, 0.571, 19.818], [5.926, 7.022, 23.411], [0.68, 1.822, 21.478], [7.678, 3.068, 23.061], [5.949, 8.517, 19.772], [8.966, 0.53, 19.821], [9.427, 9.46, 23.47], [0.607, 8.916, 17.784], [8.243, 8.094, 15.066], [9.43, 0.407, 21.954], [7.082, 9.802, 15.463], [7.676, 7.063, 21.457], [2.344, 4.65, 18.059], [3.551, 2.596, 16.061], [7.166, 0.722, 17.711], [8.156, 0.988, 12.383], [5.954, 9.678, 18.346], [7.644, 10.212, 11.179], [1.3, 8.459, 10.793], [2.408, 3.137, 19.4], [1.884, 7.136, 14.308], [2.368, 5.94, 19.798], [9.802, 10.583, 15.021], [8.786, 4.251, 15.78], [0.526, 2.468, 19.358], [4.382, 10.716, 17.985], [8.908, 0.488, 13.884], [0.493, 3.841, 11.327], [7.572, 5.886, 17.92], [4.088, 7.962, 16.325], [5.732, 5.975, 15.283], [6.899, 6.816, 14.986], [4.378, 3.023, 17.643]]}, "run_times": ["melt and quench of 2 cells with the learned potential PET-MAD, 64 runs (164 atoms): 2,217 to 6,527 s each on 4 vCPUs (AMD EPYC, Intel Xeon).", "r²SCAN relaxation, 128 runs (164 atoms): 104 to 839 s each on 16 vCPUs (AMD EPYC, Intel Xeon).", "HSE06 single point, 4 runs (164 atoms): 380 to 562 s each on 16 vCPUs (AMD EPYC)."]}